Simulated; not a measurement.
{"series": "Knocking atoms off bare C54-TiSi₂(001), along the normal", "what_changes": "the kicked atoms", "about": "These values are gathered from the members' own records, and the series may have further members that aren't given here. A pair of members is compared in the methods that have both. The methods disagree on it if two put it in opposite orders, each by more than any stated margin, and it's otherwise too close to tell if one is within that margin. Signs are counted likewise. A percentage is null where the mean size is within the margin. Agreement between methods doesn't show that they're right.", "quantities": [{"quantity": "the least kick that takes it off, in eV", "methods_and_checks": ["Molecular dynamics in r²SCAN in VASP, on few k-points, with each threshold found to within 3%. Where surfaces are compared, each has one site, chosen for its few bonds to the host, and beside a foreign atom if any is. It needn't be the easiest site. A group's atoms all get the same velocity, and the threshold for a recoil of just one of them could be quite different. A sample was searched again in other functionals. Three thresholds in r²SCAN were checked against electron-beam damage. A threshold's largest part is the energy to free an atom, which was checked by 24 elements' cohesive energies, without zero-point or spin–orbit terms. In r²SCAN those are a mean of 0.36 eV (6%) off, and the differences between elements 0.51 eV (25%), of which 94% have the right sign. The three thresholds meet the marks that were set beforehand, and those differences miss theirs, of 20%. Neither check has a surface of this sort, so it's unchecked."], "members": [{"member": "Si from atom 80, with 7 bonds to Si and Ti", "r²SCAN": 5.79}, {"member": "Ti from atom 72, with 10 bonds to Si and Ti", "r²SCAN": 6.94}]}, {"quantity": "the frozen removal energy, in eV", "methods_and_checks": ["In VASP, on few k-points. The energy to take the kicked atoms far away with every atom frozen, theirs and the slab's, as single points on the r²SCAN structure. The slab and the free atoms are each neutral, and each the lowest that a few starting spins led to. The other methods start from r²SCAN's electronic states, and only rVV10 has long-range dispersion. Nothing relaxes, so it's more than a desorption energy. It can't be measured."], "members": [{"member": "Si from atom 80, with 7 bonds to Si and Ti", "r²SCAN": 5.42, "r²SCAN+rVV10": 5.64, "PBEsol": 6.12, "RPBE": 4.98}, {"member": "Ti from atom 72, with 10 bonds to Si and Ti", "r²SCAN": 6.58, "r²SCAN+rVV10": 6.82, "PBEsol": 7.75, "RPBE": 6.51}], "agreement": {"margin": 0.1, "all methods": {"on_each_member's_sign": {"agree": 2, "disagree": 0}, "on_each_pair's_order": {"agree": 1, "disagree": 0}}, "r²SCAN+rVV10 against r²SCAN": {"on_each_member's_sign": {"agree": 2, "disagree": 0}, "on_each_pair's_order": {"agree": 1, "disagree": 0}, "mean_difference": 0.23, "mean_absolute_difference_as_percent_of_the_mean_size": 3.8, "mean_absolute_difference_in_changes_between_members_as_percent_of_their_mean_size": 1.7}, "PBEsol against r²SCAN": {"on_each_member's_sign": {"agree": 2, "disagree": 0}, "on_each_pair's_order": {"agree": 1, "disagree": 0}, "mean_difference": 0.935, "mean_absolute_difference_as_percent_of_the_mean_size": 15.6, "mean_absolute_difference_in_changes_between_members_as_percent_of_their_mean_size": 40.5}, "RPBE against r²SCAN": {"on_each_member's_sign": {"agree": 2, "disagree": 0}, "on_each_pair's_order": {"agree": 1, "disagree": 0}, "mean_difference": -0.255, "mean_absolute_difference_as_percent_of_the_mean_size": 4.2, "mean_absolute_difference_in_changes_between_members_as_percent_of_their_mean_size": 31.9}}}]}